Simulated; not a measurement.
{"fragment": "Ru(PF2)2(PF3)", "formula": "RuP3F7", "face": "Ru(0001)", "about": "Part of a network of reactions for the thermal atomic layer deposition of Ru on itself. The slab was cut from the crystal at rev-vdW-DF2's lattice (a = 2.711, c = 4.276 Å), and is 6.4 Å thick, with its lowest 50% of atoms held. In rev-vdW-DF2's tests of this slab with Cl, CO and an adatom, a finer k-mesh than the energies' moved an energy of adsorption by up to 0.01 eV (0.5%), a wider cell (where the site was the same) by 0.01 eV (0.6%), and more held layers by 0.07 eV (3.3%), where the percentages are of those energies' mean size.", "method": "Plane-wave PAW DFT. rev-vdW-DF2 made the structures and vibrations, from starts that learned potentials proposed, and r²SCAN+rVV10, optB88-vdW and RPBE are single points on those structures. optB88-vdW is close kin to rev-vdW-DF2, so their agreement shows little, and RPBE has no dispersion, so it binds large fragments too weakly. A star marks what is adsorbed. Each fragment is alone in its cell on a clean face, where a film that grows is crowded and rough. Energies are electronic, with no zero-point energy unless they say so. The slab is Ru100, with its lowest 50 atoms held, in a cell of 1.59 nm² by 25 Å, with a dipole correction. Its k-mesh is 2×2 shifted for structures and 3×3 shifted for energies, which are extrapolated from a Gaussian smearing of 0.2 eV. Each energy had a search for lower electronic states. rev-vdW-DF2's also tested for a magnet, and the other methods have spin only where it found one. Free molecules and solids were relaxed in rev-vdW-DF2 too, in cells and meshes of their own, and each method has one cutoff for them and the slab. Atoms count as bonded within 1.22 times the sum of their covalent radii plus 0.1 Å, and hollows of different stacking aren't told apart. Wavenumbers are with the slab held still, so by the reduced mass the stretch of a bond to one of its atoms is too low, by up to about half where that atom is much the lighter.", "search": "The learned potential PET-MAD relaxed 112 starts, which were made by docking it at random sites. It then tried 96 changes to the lowest. Another learned potential relaxed 144 more starts. DFT relaxed 4 of the proposed structures.", "known_errors": ["Against 9 binding energies of H, O and small molecules on Ru, Rh and Ir, derived from measurements, the mean absolute error was 0.33 eV (29% of the mean size) in rev-vdW-DF2, 0.49 (43%) in r²SCAN+rVV10, 0.33 (29%) in optB88-vdW and 0.29 (25%) in RPBE. In rev-vdW-DF2, all of them were too strong. RPBE's error is mostly that of NH₃ and two alkanes, which it binds too weakly or not at all. In rev-vdW-DF2, 7 differences between them of over 0.2 eV (0.61 on average) were 25% off, and 100% had the right sign. So rev-vdW-DF2 missed our pass mark (0.2 eV and 25%, with differences under 50% off and 85% right in sign). Trends between faces are barely tested. No measured case had a halogen, a precursor or a large ligand, or was on Mo or a compound.", "In all 26 whole reactions that were checked against tabulated enthalpies (of metal halides, carbonyls and RuO₄), all four methods put the way from the gaseous precursor to the film too far uphill, by a mean 1.6 to 1.9 eV a molecule (47% to 57% of the mean size). Their spread doesn't show this error, and how it's shared among the steps is unknown.", "A random 75 early fragments were searched again, about three times as hard and from another seed. In rev-vdW-DF2 that found a state over 0.1 eV lower (3% of a mean formation energy) in 6 of them, by at most 0.8 eV. The larger ones among them had had about 50 to 65 starts on PET-MAD, where later ones have 112."], "first_starts_that_became_something_else_on_PET-MAD": {"Ru(PF2)3* + F*": 15, "Ru(PF2)3F*": 9, "Ru(PF2)(PF)F(PF3)*": 5, "Ru(PF2)(PF3)* + PF2*": 4, "others": 12}, "formation_energy_eV": {"reaction": "Ru(solid) + 7 HF(g) + 3 PH3(g) → Ru(PF2)2(PF3)* + 8 H2(g)", "rev-vdW-DF2": -7.75, "r²SCAN+rVV10": -8.79, "optB88-vdW": -7.98, "RPBE": -5.04, "range": "3.75 eV, 51% of their mean size (1.04 eV without RPBE)", "signs": "agree"}, "in_rev-vdW-DF2": {"bonded": "Ru to 3 Ru; P to 1 Ru; P to 3 Ru (×2)", "bonds_to_the_slab_Å": {"Ru1–Ru(s)": [2.65, 2.65, 2.76], "P3–Ru(s)": [2.17], "P7–Ru(s)": [2.26, 2.65, 2.92], "P10–Ru(s)": [2.26, 2.66, 2.9]}, "own_bonds_Å": {"F2–P3": 1.58, "Ru1–F4": 2.25, "P3–F4": 1.7, "P3–F5": 1.58, "Ru1–P7": 2.25, "F6–P7": 1.61, "P7–F8": 1.63, "Ru1–P10": 2.25, "F9–P10": 1.61, "P10–F11": 1.63}, "bader_charge_e": -0.3, "bader_charges_e": {"Ru1": 0.16, "F2": -0.8, "P3": 2.16, "F4": -0.77, "F5": -0.8, "F6": -0.8, "P7": 1.45, "F8": -0.78, "F9": -0.8, "P10": 1.46, "F11": -0.78}, "work_function_eV": {"clean": 5.29, "with_it": 5.5}, "d_band_centre_of_the_bonded_atoms_when_clean_eV": -1.46, "largest_move_of_a_slab_atom_Å": 0.13, "wavenumbers_cm-1": "24 32 40 48 76 84 116 126 129 158 170 171 177 183 185 203 221 226 244 320 356 376 382 384 412 479 535 686 694 725 750 803 808", "poses_and_their_eV_above_it_on_the_structures_mesh": [["Ru to 3 Ru; P to 1 Ru; P to 3 Ru (×2)", 0.0], ["Ru to 3 Ru; P to 3 Ru (×2)", 0.16], ["Ru to 3 Ru; P to 3 Ru (×2)", 0.17]], "structure_Å": "Ru1 0.00 0.00 2.21; F2 2.87 3.03 3.07; P3 2.90 1.67 2.27; F4 1.73 0.96 3.28; F5 4.10 1.01 3.06; F6 -3.13 -0.12 2.92; P7 -2.11 0.76 2.04; F8 -1.93 1.90 3.20; F9 -1.62 -2.67 2.93; P10 -0.36 -2.21 2.04; F11 0.73 -2.63 3.18; Ru(s) -1.48 -0.86 0.04; Ru(s) -0.13 1.46 0.01; Ru(s) 1.20 -0.85 0.01; Ru(s) 2.60 1.49 0.13; Ru(s) -2.87 1.48 0.04; Ru(s) -0.15 -3.24 0.04"}, "notes_on_the_results": {"doubts": ["It has a ligand that touches its Ru only by another atom than the usual P, which is 3.34 Å away."]}, "run_times": ["a search for a fragment's poses with the learned potential PET-MAD (111 atoms): 1,048 s on 16 vCPUs (AMD EPYC).", "relaxations with a learned potential, and not DFT (111 atoms): 30 s on one shared H100.", "rev-vdW-DF2 relaxation of a slab, 5 runs (100 to 111 atoms): 82 to 960 s each on 16 vCPUs (AMD EPYC).", "rev-vdW-DF2 single point on a slab, with a search for lower electronic states, 3 runs (100 to 111 atoms): 47 to 1,342 s each on 16 vCPUs (AMD EPYC).", "r²SCAN+rVV10 single point on a slab, with a search for lower electronic states, 2 runs (100 to 111 atoms): 266 to 570 s each on 16 vCPUs (AMD EPYC).", "optB88-vdW single point on a slab, with a search for lower electronic states, 2 runs (100 to 111 atoms): 78 to 182 s each on 16 vCPUs (AMD EPYC).", "RPBE single point on a slab, with a search for lower electronic states, 2 runs (100 to 111 atoms): 54 to 115 s each on 16 vCPUs (AMD EPYC).", "rev-vdW-DF2 force constants of an adsorbate by finite differences in the DFT code, 2 runs (111 atoms): 1,458 to 1,579 s each on 16 vCPUs (AMD EPYC)."]}